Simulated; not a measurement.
{"formula": "MoO(HSO4)(SO4)", "space_group": "P2_1/c", "property": "electric field gradients and quadrupole couplings", "method": {"name": "r²SCAN+U+rVV10 (U = 2.7 eV on Mo)", "program": "dft", "known_error": "In our tests on 74 crystals, none a known magnet or with a U, 83 quadrupole couplings lay typically 10% from the measured ones, but small ones can be far off, and in four salts with nearly degenerate d orbitals Fe's Mössbauer splittings were mostly 1.6 to 3 times too large."}, "notes": ["The gradients are for atoms at rest. Vzz is the tensor's principal value of largest size. A coupling is the size of eQVzz/h, for the isotope's tabulated quadrupole moment Q (Stone, IAEA, INDC(NDS)-0833, 2021). A site's number counts its element's sites in the structure's order.", "The gradients are those of the magnetic state, whose order, uneven filling of the orbitals or slight distortion can give a site a gradient or an asymmetry that the structure's symmetry forbids. Where it makes a site's atoms differ, the largest is given. An NQR line leaves out the hyperfine field of that order, which would split it.", "Our tests had no ²H. Where water or a CH₃, NH₃ or NH₄ group turns, a measured coupling is an average, and can be far smaller.", "The remaining notes are on the crystal's structure and ground state.", "r²SCAN+U+rVV10 can choose the wrong magnetic order, or give one to a crystal that really has none.", "A U can give moments to a compound with one d electron that really has none, as it does the metal SrVO₃, and VO₂, whose ions really pair."], "caution": "The crystal's structure or ground state is in some doubt; see the notes after the results.", "structure": {"cell": {"a": 8.194, "b": 8.581, "c": 8.781, "beta": 91.48}, "sites": [["Mo", "4e", 0.253, 0.0113, 0.1735], ["H", "4e", 0.2502, 0.5114, 0.1564], ["S", "4e", 0.1688, 0.6848, 0.9925], ["S", "4e", 0.3601, 0.1721, 0.8528], ["O", "4e", 0.0092, 0.6645, 0.0487], ["O", "4e", 0.0719, 0.0906, 0.1493], ["O", "4e", 0.1831, 0.6527, 0.8267], ["O", "4e", 0.2154, 0.0996, 0.7859], ["O", "4e", 0.2353, 0.6533, 0.5068], ["O", "4e", 0.2957, 0.5818, 0.0736], ["O", "4e", 0.3497, 0.1538, 0.3387], ["O", "4e", 0.3751, 0.1458, 0.0224], ["O", "4e", 0.4899, 0.6158, 0.7155]], "relaxed_in": "r²SCAN+U+rVV10 (U = 2.7 eV on Mo)", "starting_structure": "a calculated one from the Open Quantum Materials Database"}, "values": {"sites": {"Mo": {"Vzz_1e21_V_per_m2": 3.39, "asymmetry": 0.6, "isotope": "95Mo", "quadrupole_coupling_size_MHz": 1.8, "highest_NQR_line_MHz": 0.509}, "H": {"Vzz_1e21_V_per_m2": 2.19, "asymmetry": 0.2, "isotope": "2H", "quadrupole_coupling_size_MHz": 0.151, "highest_NQR_line_MHz": 0.121}, "S1": {"Vzz_1e21_V_per_m2": -3.93, "asymmetry": 0.45, "isotope": "33S", "quadrupole_coupling_size_MHz": 6.59, "highest_NQR_line_MHz": 3.41}, "S2": {"Vzz_1e21_V_per_m2": -2.73, "asymmetry": 0.38, "isotope": "33S", "quadrupole_coupling_size_MHz": 4.57, "highest_NQR_line_MHz": 2.34}, "O1": {"Vzz_1e21_V_per_m2": 12.0, "asymmetry": 0.02, "Vzz_axis": "towards a neighbouring S", "isotope": "17O", "quadrupole_coupling_size_MHz": 7.46, "highest_NQR_line_MHz": 2.24}, "O2": {"Vzz_1e21_V_per_m2": -5.21, "asymmetry": 0.08, "Vzz_axis": "towards a neighbouring Mo", "isotope": "17O", "quadrupole_coupling_size_MHz": 3.23, "highest_NQR_line_MHz": 0.967}, "O3": {"Vzz_1e21_V_per_m2": 15.1, "asymmetry": 0.18, "Vzz_axis": "towards a neighbouring S", "isotope": "17O", "quadrupole_coupling_size_MHz": 9.36, "highest_NQR_line_MHz": 2.79}, "O4": {"Vzz_1e21_V_per_m2": 12.9, "asymmetry": 0.14, "Vzz_axis": "towards a neighbouring S", "isotope": "17O", "quadrupole_coupling_size_MHz": 7.96, "highest_NQR_line_MHz": 2.38}, "O5": {"Vzz_1e21_V_per_m2": 14.8, "asymmetry": 0.22, "Vzz_axis": "towards a neighbouring S", "isotope": "17O", "quadrupole_coupling_size_MHz": 9.19, "highest_NQR_line_MHz": 2.73}, "O6": {"Vzz_1e21_V_per_m2": 15.1, "asymmetry": 0.65, "Vzz_axis": "at 47° to the line to its nearest atom, an H", "isotope": "17O", "quadrupole_coupling_size_MHz": 9.37, "highest_NQR_line_MHz": 2.63}, "O7": {"Vzz_1e21_V_per_m2": 14.8, "asymmetry": 0.22, "Vzz_axis": "towards a neighbouring S", "isotope": "17O", "quadrupole_coupling_size_MHz": 9.18, "highest_NQR_line_MHz": 2.73}, "O8": {"Vzz_1e21_V_per_m2": 14.8, "asymmetry": 0.2, "Vzz_axis": "towards a neighbouring S", "isotope": "17O", "quadrupole_coupling_size_MHz": 9.16, "highest_NQR_line_MHz": 2.73}, "O9": {"Vzz_1e21_V_per_m2": 14.0, "asymmetry": 0.11, "Vzz_axis": "towards a neighbouring S", "isotope": "17O", "quadrupole_coupling_size_MHz": 8.65, "highest_NQR_line_MHz": 2.59}}}, "ground_state": {"method": "r²SCAN+U+rVV10", "program": "dft", "energy_above_hull_meV_per_atom": 0, "magnetic_order": "antiferromagnetic", "kind_of_order_is_decided_in_this_method": false}, "notes_on_the_results": {"notes": ["By Löwdin's projections, O3's p orbital along the axis of Vzz holds 1.43 electrons, and the two across it 1.78 each on average; O5's p orbital along the axis of Vzz holds 1.43 electrons, and the two across it 1.78 each on average; O6's p orbital along the axis of Vzz holds 1.38 electrons, and the two across it 1.79 each on average. These counts move charge from anions to cations, so they compare only between sites with like neighbours, and to about 0.03 electron. In our tests such counts followed large changes of a gradient, but not always those of about 10%.", "The remaining notes are on the crystal's structure and ground state.", "The magnetic order is undecided, since the lowest states are too close to rank with confidence.", "The gap depends on the order: in r²SCAN+U+rVV10 and on the same k-points, another state, with a net moment of 0.5 μB per formula unit, has a gap that is 0.25 eV narrower.", "The electrons with a U may settle in several states, and this is the lowest that a search found in this cell.", "The gap in r²SCAN+U+rVV10 may be too narrow, but a U on Mo or W can also open a gap in a crystal that is really a metal."]}, "run_times": {"this_property": ["r²SCAN+U+rVV10 single point with electric field gradients (52 atoms, 72 k-points, spin-polarised): 2.6 min on 16 vCPUs (AMD EPYC).", "r²SCAN+U+rVV10 single point (52 atoms, 72 k-points, spin-polarised): 3.5 min on 16 vCPUs (AMD EPYC).", "Together these used 98 vCPU-minutes."]}}